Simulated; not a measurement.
{"formula": "Hf3TiZn4", "space_group": "P4/mmm", "property": "magnetic moments under pressure", "method": {"name": "r²SCAN, from cells of slightly less and more volume with the shape and atoms relaxed, at 0 K", "program": "dft", "known_error": "In our tests of r²SCAN on three strongly magnetic metals, the net moment's fall with pressure was within 12% of the measured one in two of them, but three times too small in YFe₂, and in 29 crystals whose d ln m/d ln V was 1 or more, another meta-GGA found no magnetic order in half, and typically differed by a factor of two in the rest."}, "notes": ["The values leave out spin–orbit coupling."], "caution": "The crystal's structure or ground state is in some doubt; see the notes after the results.", "structure": {"cell": {"a": 3.239, "c": 12.986}, "sites": [["Hf", "1a", 0, 0, 0], ["Hf", "2g", 0, 0, 0.2567], ["Ti", "1b", 0, 0, 0.5], ["Zn", "2h", 0.5, 0.5, 0.1286], ["Zn", "2h", 0.5, 0.5, 0.3875]], "relaxed_in": "r²SCAN", "starting_structure": "a calculated one from the Alexandria database"}, "values": {"log_moment_slope_with_log_volume": null, "hydrostatic_bulk_modulus_GPa": 122}, "ground_state": {"method": "r²SCAN", "program": "dft", "energy_above_hull_meV_per_atom": 20, "magnetic_order": "antiferromagnetic", "kind_of_order_is_decided_in_this_method": false}, "notes_on_the_results": {"notes": ["With 2% less and more volume (steps of 0.02 in ln V), and the shape and atoms relaxed, in the same magnetic order, the pressure changes by +2.52 and −2.34 GPa, which is a bulk modulus of 122 GPa. Each 1% of volume changes a by 0.36% and c by 0.28%.", "The moments are lost when squeezed, so no slope is given. From the squeezed cell to the stretched one, the integral of the spin density's size is 0.000, 0.064 and 0.084 μB per atom.", "The remaining notes are on the crystal's structure and ground state.", "The magnetic order is undecided, since the lowest states are too close to rank with confidence. Only some starts reach its moments, and DFT often gives such a metal moments that the real one lacks, so this one's may not be real."]}, "run_times": {"this_property": ["r²SCAN relaxation in a fixed cell, 10 runs (16 atoms, 320 k-points, spin-polarised): from 64 s (1 step) to 3.8 min (3 steps) on 16 vCPUs, summing to 23 min."]}}